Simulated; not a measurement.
{"formula": "Cs2RbUBr8", "space_group": "P2/m", "property": "band gap", "method": {"name": "HSE06, without phonons or spin–orbit coupling", "program": "dft", "known_error": "We have no test on such magnets, and in our tests on four magnetic dioxides of actinides HSE06 missed the measured gap by 0.3 eV on average."}, "notes": ["The least direct gap is taken within one spin.", "Spin–orbit coupling, which is left out, splits a partly filled f shell, and may change this gap markedly.", "Coordinates of k are in the reciprocal axes of the conventional cell.", "The remaining notes are on the crystal's structure and ground state.", "A partly filled 5f shell has several states in r²SCAN, and a calculation can end in one that is up to 0.1 eV per atom above the lowest, with another gap and another ranking of the magnetic orders.", "The ground state's moments on uranium are the spins alone, without the orbital moments that spin–orbit coupling brings. The real moments on uranium, and their order, may be quite different, or they may vanish.", "r²SCAN puts the filled 5f levels of uranium too high and the empty ones too low, so the real gap may be much wider than r²SCAN's, as it was by 1.5 to 2 eV in our tests of three dioxides.", "r²SCAN+rVV10 can choose the wrong magnetic order, or give one to a crystal that really has none."], "caution": "The crystal's structure or ground state is in some doubt; see the notes after the results.", "values": {"band_gap_eV": 1.21, "gap_type": "indirect, but nearly direct", "valence_top_at": "zone-boundary point k = (0, 0.5, 0)", "conduction_bottom_at": "zone-boundary point k = (0, 0, 0.5)", "least_direct_gap_eV": 1.24, "least_direct_gap_at": "zone-boundary point k = (0, 0.5, 0)", "band_gap_with_spin_orbit_eV": null}, "structure": {"cell": {"a": 6.11, "b": 10.66, "c": 8.125, "beta": 107.36}, "sites": [["Cs", "2i", 0, 0.233, 0], ["Rb", "1g", 0.5, 0, 0.5], ["U", "1h", 0.5, 0.5, 0.5], ["Br", "2m", 0.1068, 0, 0.7477], ["Br", "2n", 0.072, 0.5, 0.2871], ["Br", "4o", 0.4111, 0.3143, 0.6983]], "relaxed_in": "r²SCAN+rVV10", "starting_structure": "a calculated one from the Alexandria database"}, "ground_state": {"method": "r²SCAN+rVV10", "program": "dft", "energy_above_hull_meV_per_atom": 100, "band_gap_eV": 0.45, "band_gap_with_spin_orbit_eV": 0.35, "magnetic_order": "ferromagnetic", "kind_of_order_is_decided_in_this_method": false}, "notes_on_the_results": {"notes": ["Both edges belong to the majority spin.", "HSE06 with spin–orbit coupling isn't set up here for magnets. The change that the coupling makes in r²SCAN+rVV10 would leave a gap of 1.11 eV, but what it does to this partly filled shell there needn't hold in HSE06.", "The remaining notes are on the crystal's structure and ground state.", "The crystal's relaxation moved far from the starting structure.", "The crystal's strongest bonds, judged by their lengths, formed layers before its relaxation, and now form a three-dimensional network.", "The magnetic order is undecided, since the lowest states are too close to rank with confidence."]}, "run_times": {"this_property": ["HSE06 single point with band energies (12 atoms, 20 k-points, bands at 6 k-points, spin-polarised): 10 min on 16 vCPUs (Intel Xeon).", "HSE06 single point with band energies (12 atoms, 20 k-points, bands at 6 k-points, spin-polarised): 6.2 min on 32 vCPUs (Intel Xeon).", "PBEsol+U single point, 2 runs (12 atoms, 6 k-points, spin-polarised): 38 to 47 s each on 4 vCPUs (Intel Xeon).", "PBEsol+U search for the lowest filling of the orbitals (12 atoms, 6 k-points, spin-polarised, light settings): 2.2 min on 4 vCPUs (Intel Xeon).", "Together these used 6.2 vCPU-hours."]}}